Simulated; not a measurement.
{"property": "how strain changes a point defect's energies", "host": "fcc Pt", "formula": "Pt", "defect": "W on a site of Pt", "symbol": "W_Pt", "method": "Plane-wave PAW DFT, in a supercell of 108 sites with 6×6×6 k-points, Methfessel–Paxton smearing of 0.2 eV and the defect's own symmetry, at 0 K and without vibrations, dispersion or spin–orbit coupling. It started on that site and was rattled and relaxed, and no other site was searched. PBEsol relaxed the atoms to 0.005 eV/Å without strain, and to 0.01 at each strain of the series. r²SCAN and RPBE each moved the atoms again, without strain. Each method has its own lattice and elastic constants, and its cutoff's middle is 390 eV in PBEsol, 570 eV in r²SCAN and 390 eV in RPBE. Each relaxed cell was searched for lower electronic states of that symmetry. A strained one starts from the unstrained structure and magnetic order, so another form may come lower under strain. Dipoles come from the stress less the perfect supercell's, averaged over the defect's own symmetry.", "known_error": "On about 4×4×4 k-points the main method (PBEsol, or RPBE in Fe, Co and Ni) missed 63 measured volumes of solutes and vacancies in elemental metals by just over 25% of their mean size on average, with every clear sign right, which narrowly fails a mark that was set beforehand. It was worst in iron and for both vacancies that were checked, whose contractions came out about twice the measured ones. No compound was checked. The series' departures from straight lines depend on the k-mesh, and are unsure.", "definitions": "Strain and stress are positive in tension. The conventional cell's a lies along x and its b in the plane of x and y, and tensors are listed as xx, yy, zz, yz, xz and xy. The elastic dipole is minus the formation energy's slope in the strain, with the atoms' chemical potentials fixed. The relaxation volume is that energy's slope in the pressure, where 1 Å³ is 6.24 meV/GPa. It's the crystal's change of volume at a fixed number of sites. An atom's listed neighbours are only its nearest, and may leave out bonds that are over about a tenth longer. Under biaxial strain the crystal is a film on the named plane with a free face, and under uniaxial stress a bar along the named direction with free sides, both by linear elasticity.", "notes": ["r²SCAN has no value for the defect, since the perfect supercell fell into another electronic state."], "host_crystal": {"space_group": "Fm-3m", "a_b_c_Å": {"PBEsol": [3.918, 3.918, 3.918], "r²SCAN": [3.94, 3.94, 3.94], "RPBE": [3.992, 3.992, 3.992]}, "volume_per_atom_Å3": {"PBEsol": 15.03, "r²SCAN": 15.29, "RPBE": 15.91}, "bulk_modulus_GPa": {"PBEsol": 288, "r²SCAN": 272, "RPBE": 231}, "elastic_constants_in_PBEsol_GPa": {"C11": 359, "C12": 253, "C44": 76}}, "structure_in_PBEsol": {"point_group_within_0.04_Å": "m-3m", "in_words": "One W has 12 Pt at 2.73 Å, and lies on a site of Pt, which in the perfect crystal has 12 neighbours at a mean 2.77 Å.", "nearest_atoms_Å": ["W 0.00 0.00 0.00", "Pt 1.93 1.93 0.00", "Pt 1.93 0.00 1.93", "Pt 1.93 0.00 -1.93", "Pt -1.93 1.93 0.00", "Pt -1.93 -1.93 0.00", "Pt 0.00 -1.93 -1.93", "Pt -1.93 0.00 1.93", "Pt 0.00 1.93 1.93", "Pt 0.00 -1.93 1.93", "Pt 1.93 -1.93 0.00", "Pt -1.93 0.00 -1.93", "Pt 0.00 1.93 -1.93"]}, "Bader_charges_and_volumes_in_PBEsol": "W +1.41 e and 12.1 Å³", "elastic_dipole_eV": {"PBEsol": [0.2, 0.2, 0.2, 0.0, 0.0, 0.0], "RPBE": [-0.4, -0.4, -0.4, 0.0, 0.0, 0.0]}, "relaxation_volume_Å3": {"PBEsol": 0.1, "RPBE": -0.3}, "slopes_of_the_formation_energy": {"meV_per_%_of_biaxial_strain": {"(1 1 1)": {"PBEsol": -1, "RPBE": 3}}, "meV_per_%_of_strain_under_uniaxial_stress": {"[1 0 0]": {"PBEsol": 0, "RPBE": 1}}}, "agreement_of_the_methods": "Each of the defect's volumes and slopes has 2 methods. All are close to zero in every method.", "series_in_PBEsol": {"hydrostatic_pressure": {"volume_change_%": [-1.5, 0.0, 1.5], "pressure_GPa": [4.5, 0.0, -4.13], "defect": {"change_in_formation_energy_meV": [3, 0, -2], "mean_distance_from_W_to_its_12_nearest_Pt_Å": [2.715, 2.727, 2.738]}}, "biaxial_strain_on_(1 1 1)": {"strain_%": [-2.0, -1.0, 0.0, 1.0, 2.0], "stress_GPa": [-8.05, -3.65, 0.0, 3.17, 6.1], "volume_change_per_unit_strain": 0.78, "defect": {"change_in_formation_energy_meV": [64, 18, 0, 15, 60], "mean_distance_from_W_to_its_12_nearest_Pt_Å": [2.715, 2.721, 2.727, 2.732, 2.738]}}, "uniaxial_stress_along_[1 0 0]": {"strain_%": [-1.0, 0.0, 1.0], "stress_GPa": [-1.44, 0.0, 1.56], "volume_change_per_unit_strain": 0.17, "defect": {"change_in_formation_energy_meV": [2, 0, 1], "mean_distance_from_W_to_its_12_nearest_Pt_Å": [2.726, 2.727, 2.728]}}}, "run_times": ["PBEsol relaxation, in the DFT code (108 atoms): 58 s on 32 vCPUs (AMD EPYC 9755).", "PBEsol relaxation and search for lower states of the perfect supercell, in the DFT code (108 atoms): 134 s on 32 vCPUs (AMD EPYC).", "PBEsol relaxation and search for lower states, in the DFT code (108 atoms): 207 s on 32 vCPUs (Intel Xeon).", "PBEsol relaxations and searches for lower states under strain of the perfect supercell, in the DFT code, 3 runs (108 atoms): 250 to 913 s each on 32 vCPUs (AMD EPYC).", "PBEsol relaxations and searches for lower states under strain, in the DFT code, 3 runs (108 atoms): 313 to 1,458 s each on 32 vCPUs (AMD EPYC, Intel Xeon).", "r²SCAN relaxation and search for lower states of the perfect supercell, in the DFT code (108 atoms): 487 s on 32 vCPUs (Intel Xeon).", "r²SCAN relaxation and search for lower states, in the DFT code (108 atoms): 1,159 s on 32 vCPUs (Intel Xeon).", "RPBE relaxation and search for lower states of the perfect supercell, in the DFT code (108 atoms): 155 s on 32 vCPUs (AMD EPYC).", "RPBE relaxation and search for lower states, in the DFT code (108 atoms): 574 s on 32 vCPUs (Intel Xeon)."]}